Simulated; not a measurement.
{"formula": "Mg4Au2Ga5", "space_group": "P2/m", "property": "Mössbauer parameters", "of": {"nucleus": "197Au"}, "method": {"name": "r²SCAN", "program": "dft", "known_error": "Those of linear gold(I) were 11 to 38% too small, and those of square-planar gold(III) up to 1.9 mm/s off, most of all where the measured one is near zero."}, "notes": ["Spin–orbit coupling is left out, which can move the gradients at and beside Au. In our tests it moved some heavy elements' by next to nothing, and Bi's in Bi₂Se₃ by over half.", "The line was fitted to shifts from −1.47 to +2.45 mm/s, so one outside that range may be further off."], "structure": {"cell": {"a": 6.878, "b": 3.218, "c": 9.12, "beta": 94.54}, "sites": [["Mg", "2m", 0.2372, 0, 0.5526], ["Mg", "2m", 0.3264, 0, 0.1115], ["Au", "2n", 0.4294, 0.5, 0.3514], ["Ga", "1b", 0, 0.5, 0], ["Ga", "2n", 0.0479, 0.5, 0.2992], ["Ga", "2n", 0.3095, 0.5, 0.8422]], "relaxed_in": "r²SCAN", "starting_structure": "a calculated one from the Alexandria database"}, "values": {"sites": {"Au": {"isomer_shift_mm_per_s": null, "quadrupole_splitting_mm_per_s": 2.43, "Vzz_1e21_V_per_m2": 22.8, "asymmetry": 0.19, "Vzz_axis": "along b"}}}, "ground_state": {"method": "r²SCAN", "program": "dft", "energy_above_hull_meV_per_atom": 54, "magnetic_order": "none"}, "notes_on_the_results": {"notes": ["The parameters are for atoms at rest. Velocities are for the γ ray of 77.3 keV. The splitting has the sign of eQVzz, for the ground level's tabulated quadrupole moment Q of +547 mb (Stone, IAEA, INDC(NDS)-0833, 2021).", "At Au the isomer shift comes out as +4.41 mm/s.", "By Löwdin's projections in the DFT code, Au's d orbitals hold 9.74 electrons, and dxy + dx²−y² − (dxz + dyz)/2 − dz² is −0.06, with z along the axis of Vzz. These counts move charge from anions to cations, so they compare only between sites with like neighbours, and to about 0.03 electron. A positive imbalance makes Vzz more positive, but uneven p orbitals, which aren't counted, often outweigh it.", "The isomer shift is against a source in Pt, from the density at the nucleus by a straight line that is fitted to the measured shifts of 12 sites. It misses those by nearly a fifth of their range, so the shift isn't given as a value."]}, "run_times": {"this_property": ["r²SCAN single point with electric field gradients (11 atoms, 980 k-points): 1.9 min on 4 vCPUs (Intel Xeon).", "r²SCAN single point with electric field gradients on a coarser k-mesh as a check (11 atoms, 440 k-points): 76 s on 4 vCPUs (Intel Xeon).", "r²SCAN single point (11 atoms, 440 k-points): 18 s on 16 vCPUs (AMD EPYC).", "Together these used 17 vCPU-minutes."]}}